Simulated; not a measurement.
{"title": "HF replacing OH on (*Ge)(*GeH)(*Si)Si(OH), with H₂O as the proton's relay, on Si₀.₅Ge₀.₅(100), with OH on each dimer's Si and H on its Ge, on alternate sides of the row, at site 2", "sort": "exchange of an end group", "process": "chemical etching, by neutral molecules or atoms in a vacuum, with no ions, light or solvent", "equation": "(*Ge)(*GeH)(*Si)Si(OH) + HF(g) + H₂O(g) → (*Ge)(*GeH)(*Si)SiF + H₂O(g) + H₂O(g)", "notation": "A star marks an atom that is bound to the rest of the solid, a dot a dangling bond, and (g) one molecule or atom in the gas.", "surface": "Si₀.₅Ge₀.₅(100), with OH on each dimer's Si and H on its Ge, on alternate sides of the row.", "molecules": ["HF, hydrogen fluoride", "H₂O, water"], "series": [{"series": "A molecule breaks one of a surface atom's bonds (the etchant: HF; the surface: Si₀.₅Ge₀.₅(100), with OH on each dimer's Si and H on its Ge, on alternate sides of the row; the site: 2; the bond: to OH; the atom's end groups: (OH); the atom's bonds to the solid: 3)", "what_changes": "the proton's relay", "here": "H₂O"}, {"series": "A molecule breaks one of a surface atom's bonds (the etchant: HF; the proton's relay: H₂O; the atom's end groups: (OH); the atom's bonds to the solid: 3; the kind of bond: an end group's)", "what_changes": "the surface and its site", "here": "Si₀.₅Ge₀.₅(100), with OH on each dimer's Si and H on its Ge, on alternate sides of the row; site 2; (*Ge)(*GeH)(*Si)Si(OH); bond to OH"}], "method": {"slab": "The slab was cut from the bulk crystal, with 7 atomic layers and an H-capped back. The lowest 2 layers and their H are held. The best arrangements from annealing with the learned potential PET-MAD-S were at most 0.01 eV lower in DFT. For this record DFT relaxed all but the 32 held atoms of the slab's 84 (Ge₂₈Si₂₈H₂₄O₄), in a periodic cell of 11.07 by 11.07 Å at 90° (1.22 nm²) that is 27.5 Å high. The cell's sides and the held atoms' places were set beforehand, with our DFT code, another plane-wave PAW code.", "dft": "Plane-wave PAW DFT in VASP 6.6.1, with a cutoff of 500 eV, a 2×2 mesh of k-points shifted from Γ by 0.5 and 0.5 of a step, Gaussian smearing of 0.01 eV and a dipole correction. Each gas is one molecule in a box, at the same cutoff. The PAW datasets are VASP's F_GW_new, Ge_GW, H_GW, O_GW_new and Si, whose projectors are applied in real space on slabs. Structures were converged on r²SCAN+rVV10's own forces, to 0.03 eV/Å unless a doubt says otherwise, by our optimiser, in which a learned potential only chooses the next point. Each energy is then a single point from a fresh start, with its total moment held at a whole number. Where a closed shell on a slab had orbitals that polarise easily, or a narrow gap, a start with opposed moments was tried too, and a triplet if that won, if the gap was narrow or, in r²SCAN+rVV10, if one atom had filled and empty levels close together. A molecule with a small gap was tried at other total moments. Other methods began from r²SCAN+rVV10's moments, and on a slab kept an open shell's total. The lowest state is given, and that search can miss a lower one. The values in HSE06-D3(BJ), rev-vdW-DF2 and RPBE are such single points on r²SCAN+rVV10's structures, and not those methods' own minima or saddles. RPBE has no dispersion term, so can put a state that dispersion binds, as it does a large adsorbed molecule, far too high. Short launches in RPBE start each run, seed its spins, and print the charges of r²SCAN+rVV10's orbitals, which they then hold still. Their energies and forces, of which VASP can warn, aren't used. HSE06's exact exchange is on VASP's coarser grid (PRECFOCK = Fast), which by an estimate puts about 1% of such cases off by 0.02 to 0.05 eV, or over 10% of a small value.", "search": "Paths were searched with the potential PET-MAD (PET-MAD-S 1.6, learned from r²SCAN without spin), with D3(BJ) added. From 1 choice of reacting atoms it relaxed 179 poses with the bonds half made, tried to climb from 26 of them to saddles, and drove the bonds from 16 other starts, and found 39 paths, repeats included. 6 of the lowest paths were then tried in DFT. The record gives one that runs downhill from the gas if there is one, and otherwise the lowest, preferring those without side reactions. Each saddle has a negative curvature in DFT, and was followed down on both sides. A lower path, or another reaction altogether, may exist. Any barrier between the gas and the path's start wasn't searched for in DFT. Beside those counts, a second search from 40 new starts, with another learned potential, offered DFT two further paths. The lowest product was also sought by a second search, from new starts. Adsorbed forms were then sought again, by 236 relaxations on PET-MAD, this time also keeping those in which a proton passes to a base. DFT relaxed none of the new forms.", "clusters": "A value “on a cluster” is the slab's in HSE06-D3(BJ), plus the named method's less HSE06-D3(BJ)'s on H13FGe2O2Si2, which is cut from each structure around the reacting atoms, with H on its 8 cut bonds. A gas is its own cluster. Those runs are PySCF's, all-electron and scalar-relativistic (X2C), with density fitting and no counterpoise correction. The functionals are in x2c-TZVPPall with added diffuse functions, and the VV10 and rVV10 terms are evaluated on densities that were converged without them. CCSD(T) is on restricted Hartree–Fock orbitals in x2c-TZVPPall, with a frozen core, and without the empty natural orbitals that MP2 and HSE06 hardly fill. MP2 adds those orbitals and the step to x2c-QZVPPall with diffuse functions, without extrapolating. Whatever the cluster leaves out, such as most of a molecule's binding by dispersion, stays the hybrid's. As a test of the cut, the change from r²SCAN+rVV10 to HSE06-D3(BJ) in the reaction energy differs by 0.00 eV between cluster and slab, or 1% of that value. In six steps of deposition, ωB97M-V's values on a cluster lay a mean 0.07 eV (6%) from its values on the whole slab in our DFT code, mostly binding more, and 0.19 eV (25%) for one adsorption.", "zero_point_terms": "They are harmonic, from the vibrations of 12 atoms at and around the reacting bonds, with all the others held. DFT's are from central differences of 0.03 Å, which soften the turning of an X–H, so that a free H₂'s or HF's reads up to about 200i cm⁻¹. "}, "known_errors": ["Where 17 saddles from the same search were set against experiments, mostly for small molecules on silicon and metals, r²SCAN+rVV10's energy from the gas was off by 0.38 eV on average (70% of their mean size), and too low in 16. Against seven measured activation energies of eliminations from silanes, halodisilanes and germanes in the gas, r²SCAN+rVV10 with zero-point terms was off by 0.18 eV on average (8%), and missed our mark on the changes between like reactions (0.28 eV off, or about 100% of their mean size). On those molecules ωB97M-V (7%) and CCSD(T) (5%) met our marks. The highest step of one atom's removal didn't predict the measured activation energies of eight whole etches of Si and SiO₂, and missed our mark. Three of those, all by halogens or their atoms, had a stage for which no path to a stable product was found, and the other five were off by 0.8 eV on average (about 80%). These checks, and any counts of repeated searches, are from calculations in our DFT code, another code. The quickest 26 of 28 steps that were searched afresh in both codes had the same sort of outcome, though in one a search found only a part of the path. Their r²SCAN+rVV10 barriers and other energies differed by a mean 0.018 eV (under 2%), and by at most 0.05 eV but for two reaction energies (0.13 and 0.28 eV), whose searches probably found different products. The other 2 weren't compared.", "In a random 44 steps with a whole barrier, a harder search from another seed moved that by a mean 0.04 eV (3%), and lowered no highest saddle by over 0.05 eV, but in two it found only a barrier 0.3 or 0.5 eV (5 or 48%) higher. Of eight with a partial or stray path, it lowered one by 1.05 eV (75% of those barriers' mean). Of 11 with no barrier, it gave a saddle in one. ", "Energies are electronic ones, extrapolated to no smearing, with no zero-point, thermal or entropy terms and no spin–orbit coupling. They hold for this slab and coverage, and the slab's size wasn't varied for this case.", "A lower adsorbed form may still lie nearby. "], "doubts": ["The alloy is one random arrangement, with each layer half Ge and every dimer Si–Ge, whereas Ge gathers at a real face.", "Some of these results are doubtful; see the notes after them."], "reacting_bonds": {"mechanism_searched": "The reacting Si atom gains F, and the O atom from which it parts gains H. The proton goes by way of H₂O, which takes it and gives up one of its own.", "site_and_mechanism": "by a relay", "bonds_to_form": ["Si49–F85", "O87–H86", "O73–H88"], "bonds_to_break": ["F85–H86", "O87–H88", "Si49–O73"]}, "outcome": "One saddle was found on the path. The step's largest rise is from the adsorbed complex to the products apart.", "values": [{"quantity": "barrier, for a part of the step", "definition": "The energy of the saddle less that of the adsorbed complex. The path itself starts 0.25 eV above the latter, and no barrier between those two was calculated.", "eV": {"r²SCAN+rVV10": 0.47, "CCSD(T) on a cluster": 0.67, "HSE06-D3(BJ)": 0.61, "rev-vdW-DF2": 0.42, "RPBE": 0.8, "ωB97M-V on a cluster": 0.58}, "agreement": "The slab's 3 methods with dispersion span 0.19 eV, or 40% of r²SCAN+rVV10's value.", "zero_point_term_to_add_eV": {"r²SCAN+rVV10": -0.03}}, {"quantity": "saddle's energy from the gas, for a part of the step", "definition": "The energy of the saddle less that of the reactants apart. It's negative where the saddle lies below the gas's level.", "eV": {"r²SCAN+rVV10": -0.87, "CCSD(T) on a cluster": -0.45, "HSE06-D3(BJ)": -0.61, "rev-vdW-DF2": -0.83, "RPBE": 0.18, "ωB97M-V on a cluster": -0.61}, "agreement": "The slab's 3 methods with dispersion agree on the sign, and span 0.26 eV, or 30% of r²SCAN+rVV10's value. RPBE, without dispersion, has the opposite sign to r²SCAN+rVV10.", "zero_point_term_to_add_eV": {"r²SCAN+rVV10": 0.18}}, {"quantity": "reverse barrier, for a part of the step", "definition": "The energy of the saddle less that of the path's end.", "eV": {"r²SCAN+rVV10": 0.38, "CCSD(T) on a cluster": 0.64, "HSE06-D3(BJ)": 0.46, "rev-vdW-DF2": 0.29, "RPBE": 0.61, "ωB97M-V on a cluster": 0.55}, "agreement": "The slab's 3 methods with dispersion span 0.17 eV, or 45% of r²SCAN+rVV10's value.", "zero_point_term_to_add_eV": {"r²SCAN+rVV10": -0.04}}, {"quantity": "largest rise", "definition": "Each method's own largest rise from one state to a later one, between the reactants and the products, among the states that it calculated. In r²SCAN+rVV10 it's from the adsorbed complex to the products apart.", "eV": {"r²SCAN+rVV10": 0.94, "CCSD(T) on a cluster": 0.74, "HSE06-D3(BJ)": 0.87, "rev-vdW-DF2": 0.87, "RPBE": 0.8, "ωB97M-V on a cluster": 0.79}, "agreement": "The slab's 3 methods with dispersion span 0.07 eV, or 7% of r²SCAN+rVV10's value.", "zero_point_term_to_add_eV": {"r²SCAN+rVV10": -0.18}}, {"quantity": "adsorption energy", "definition": "The energy of the adsorbed complex less that of the reactants apart. It's negative where the gas binds, before it reacts. Only places near the reacting sites were searched.", "eV": {"r²SCAN+rVV10": -1.34, "CCSD(T) on a cluster": -1.12, "HSE06-D3(BJ)": -1.22, "rev-vdW-DF2": -1.25, "RPBE": -0.62, "ωB97M-V on a cluster": -1.18}, "agreement": "The slab's 3 methods with dispersion agree on the sign, and span 0.12 eV, or 9% of r²SCAN+rVV10's value. RPBE, without dispersion, has the same sign as r²SCAN+rVV10.", "zero_point_term_to_add_eV": {"r²SCAN+rVV10": 0.21}}, {"quantity": "reaction energy", "definition": "The energy of the products apart less that of the reactants apart. It's negative where the step releases energy. The surface after was relaxed from this path's end, and may not be in its lowest form.", "eV": {"r²SCAN+rVV10": -0.4, "CCSD(T) on a cluster": -0.38, "HSE06-D3(BJ)": -0.36, "rev-vdW-DF2": -0.38, "RPBE": -0.45, "ωB97M-V on a cluster": -0.39}, "agreement": "The slab's 3 methods with dispersion agree on the sign, and span 0.04 eV, or 10% of r²SCAN+rVV10's value. RPBE, without dispersion, has the same sign as r²SCAN+rVV10.", "zero_point_term_to_add_eV": {"r²SCAN+rVV10": 0.03}}, {"quantity": "reaction energy before anything leaves", "definition": "The energy of the path's end less that of the reactants apart.", "eV": {"r²SCAN+rVV10": -1.25, "CCSD(T) on a cluster": -1.1, "HSE06-D3(BJ)": -1.07, "rev-vdW-DF2": -1.12, "RPBE": -0.43, "ωB97M-V on a cluster": -1.16}, "agreement": "The slab's 3 methods with dispersion agree on the sign, and span 0.18 eV, or 14% of r²SCAN+rVV10's value. RPBE, without dispersion, has the same sign as r²SCAN+rVV10.", "zero_point_term_to_add_eV": {"r²SCAN+rVV10": 0.21}}, {"quantity": "desorption energy of what leaves", "definition": "The energy of the products apart less that of the path's end. It includes the surface's relaxation afterwards, and no barrier to it was searched for.", "eV": {"r²SCAN+rVV10": 0.85, "CCSD(T) on a cluster": 0.72, "HSE06-D3(BJ)": 0.71, "rev-vdW-DF2": 0.73, "RPBE": -0.02, "ωB97M-V on a cluster": 0.77}, "agreement": "The slab's 3 methods with dispersion agree on the sign, and span 0.14 eV, or 16% of r²SCAN+rVV10's value.", "zero_point_term_to_add_eV": {"r²SCAN+rVV10": -0.18}}], "notes": ["Where two minima follow each other on the path, the saddle between them wasn't located. They can differ in conformation or in bonding.", "A separate search over sites and conformers found no product of this equation alone that lies more than 0.05 eV below this path's.", "No rate is given, since the barrier or the vibrations that were calculated don't support one."], "states": {"about": "All of these are r²SCAN+rVV10's, unless a key names another method. An atom's number is its place in the cell, and a bonded neighbour is any atom within about 1.3 times the sum of the covalent radii, which at a saddle can be a mere contact. Energies count from the surface before the step, with any arriving gas far away. An imaginary wavenumber is from DFT's curvature along a direction that the optimiser's model gave, so its size is roughly a lower limit. Stiff vibrations are the harmonic ones above 1300 cm⁻¹, of the atoms around the reacting bonds alone. A slab's gap and edges are those of the whole thin slab at its k-points, surface states and underside included, so they aren't the material's own. Those points omit Γ, so they can overstate even the slab's gap, and serve only to compare states. Where a molecule has no bound empty level, its LUMO is a state of its box. The dipole is the whole cell's, and is positive where its positive end is on top. Bader's charges are left out where their basins were doubtful, and on a slab with covalent bonds between like atoms, where their signs can mislead. Hirshfeld's are on another scale, and are usually several times smaller. ", "in_order": [{"state": "the surface before the step", "is": "a minimum", "lengths_Å": {"Si49–O73": 1.66}, "stiff_vibrations_per_cm": [2065, 3799], "bonded_neighbours_Å": {"Si49": "O73 1.66, Si42 2.36, Ge41 2.40, Ge52 2.47", "O73": "H74 0.96, Si49 1.66"}, "hirshfeld_charges_e": {"Si49": 0.17, "O73": -0.3}, "gap_eV": {"r²SCAN+rVV10": 1.49, "HSE06-D3(BJ)": 1.89}, "band_edges_from_the_vacuum_eV": {"r²SCAN+rVV10": {"highest_filled": -4.73, "lowest_empty": -3.24}, "HSE06-D3(BJ)": {"highest_filled": -4.99, "lowest_empty": -3.1}}, "dipole_e_Å": 0.22}, {"state": "the first arriving gas", "is": "a molecule of HF", "lengths_Å": {"F85–H86": 0.92}, "stiff_vibrations_per_cm": [4055], "bonded_neighbours_Å": {"F85": "H86 0.92", "H86": "F85 0.92"}, "hirshfeld_charges_e": {"F85": -0.22, "H86": 0.22}, "homo_lumo_gap_eV": {"r²SCAN+rVV10": 9.72, "HSE06-D3(BJ)": 10.73}}, {"state": "the second arriving gas", "is": "a molecule of H₂O", "lengths_Å": {"O87–H88": 0.96}, "stiff_vibrations_per_cm": [1629, 3778, 3882], "bonded_neighbours_Å": {"O87": "H88 0.96, H89 0.96", "H88": "O87 0.96"}, "hirshfeld_charges_e": {"O87": -0.31, "H88": 0.15}, "homo_lumo_gap_eV": {"r²SCAN+rVV10": 7.19, "HSE06-D3(BJ)": 7.95}}, {"state": "the adsorbed complex", "is": "a minimum off the path, the lowest that was found with the gas whole, which may lie at another site", "energy_eV": -1.34, "lengths_Å": {"O87–H86": 1.5, "F85–H86": 0.99, "O87–H88": 0.97, "F85–H74": 1.8, "H89–O76": 1.93}, "stiff_vibrations_per_cm": [1618, 2078, 2732, 3552, 3567, 3699], "bonded_neighbours_Å": {"H74": "O73 0.97", "O76": "H77 0.96, Si51 1.68", "F85": "H86 0.99", "H86": "F85 0.99", "O87": "H88 0.97, H89 0.98", "H88": "O87 0.97", "H89": "O87 0.98"}, "hirshfeld_charges_e": {"H74": 0.12, "O76": -0.26, "F85": -0.2, "H86": 0.12, "O87": -0.22, "H88": 0.15, "H89": 0.13}, "gap_eV": {"r²SCAN+rVV10": 1.49, "HSE06-D3(BJ)": 1.89}, "dipole_e_Å": -0.02}, {"state": "the path's start", "is": "a minimum", "energy_eV": -1.09, "lengths_Å": {"Si49–F85": 2.68, "O87–H86": 1.45, "O73–H88": 2.39, "F85–H86": 1.0, "O87–H88": 0.97, "Si49–O73": 1.68}}, {"state": "intermediate 1", "is": "a minimum", "energy_eV": -0.94, "lengths_Å": {"Si49–F85": 1.83, "O87–H86": 1.06, "O73–H88": 2.56, "F85–H86": 1.37, "O87–H88": 0.98, "Si49–O73": 1.69}}, {"state": "the saddle", "is": "a saddle", "energy_eV": -0.87, "lengths_Å": {"Si49–F85": 1.73, "O87–H86": 0.99, "O73–H88": 1.42, "F85–H86": 1.87, "O87–H88": 1.08, "Si49–O73": 1.75}, "angles_deg": {"H86–F85–Si49": 122, "O73–Si49–F85": 84, "F85–H86–O87": 124, "H88–O87–H86": 101, "O87–H88–O73": 160, "Si49–O73–H88": 110}, "stiff_vibrations_per_cm": [1421, 1723, 1959, 1995, 3028, 3438, 3770], "bonded_neighbours_Å": {"Si49": "F85 1.73, O73 1.75, Si42 2.34, Ge41 2.42, Ge52 2.73", "O73": "H74 0.96, Si49 1.75", "F85": "Si49 1.73", "H86": "O87 0.99", "O87": "H86 0.99, H89 1.01, H88 1.08", "H88": "O87 1.08"}, "hirshfeld_charges_e": {"Si49": 0.21, "O73": -0.24, "F85": -0.2, "H86": 0.15, "O87": -0.12, "H88": 0.13}, "gap_eV": {"r²SCAN+rVV10": 1.46, "HSE06-D3(BJ)": 1.85}, "dipole_e_Å": 0.5}, {"state": "the path's end", "is": "a minimum", "energy_eV": -1.25, "lengths_Å": {"Si49–F85": 1.62, "O87–H86": 0.96, "O73–H88": 0.97, "F85–H86": 2.28, "O87–H88": 2.25, "Si49–O73": 3.06}, "stiff_vibrations_per_cm": [1610, 1616, 2099, 3618, 3673, 3775, 3822], "bonded_neighbours_Å": {"Si49": "F85 1.62, Si42 2.37, Ge41 2.39, Ge52 2.46", "O73": "H74 0.97, H88 0.97", "F85": "Si49 1.62", "H86": "O87 0.96", "O87": "H86 0.96, H89 0.97", "H88": "O73 0.97"}, "hirshfeld_charges_e": {"Si49": 0.2, "O73": -0.28, "F85": -0.18, "H86": 0.13, "O87": -0.28, "H88": 0.12}, "gap_eV": {"r²SCAN+rVV10": 1.5, "HSE06-D3(BJ)": 1.9}, "dipole_e_Å": 0.12}, {"state": "the surface after the step", "is": "a minimum", "lengths_Å": {"Si49–F85": 1.62}, "stiff_vibrations_per_cm": [2077], "bonded_neighbours_Å": {"Si49": "F85 1.62, Si42 2.36, Ge41 2.40, Ge52 2.46", "F85": "Si49 1.62"}, "hirshfeld_charges_e": {"Si49": 0.19, "F85": -0.2}, "gap_eV": {"r²SCAN+rVV10": 1.49, "HSE06-D3(BJ)": 1.89}, "band_edges_from_the_vacuum_eV": {"r²SCAN+rVV10": {"highest_filled": -4.9, "lowest_empty": -3.41}, "HSE06-D3(BJ)": {"highest_filled": -5.16, "lowest_empty": -3.28}}, "dipole_e_Å": 0.1}, {"state": "the first leaving gas", "is": "a molecule of H₂O", "lengths_Å": {"O73–H88": 0.96}, "stiff_vibrations_per_cm": [1635, 3784, 3887], "bonded_neighbours_Å": {"O73": "H88 0.96, H74 0.96", "H88": "O73 0.96"}, "hirshfeld_charges_e": {"O73": -0.31, "H88": 0.15}, "homo_lumo_gap_eV": {"r²SCAN+rVV10": 7.19, "HSE06-D3(BJ)": 7.95}}, {"state": "the second leaving gas", "is": "a molecule of H₂O", "lengths_Å": {"O87–H86": 0.96}, "stiff_vibrations_per_cm": [1633, 3777, 3881], "bonded_neighbours_Å": {"H86": "O87 0.96", "O87": "H89 0.96, H86 0.96"}, "hirshfeld_charges_e": {"H86": 0.15, "O87": -0.31}, "homo_lumo_gap_eV": {"r²SCAN+rVV10": 7.2, "HSE06-D3(BJ)": 7.95}}]}, "structures": {"about": "Positions in Å of the reacting groups and the atoms that hold them, with the vacuum along +z. The minima and saddles are r²SCAN+rVV10's. The slab is periodic in its plane, so two bonded atoms may be printed a cell apart.", "the path's start": "Ge41 4.23 4.09 14.03; Si42 6.98 6.82 13.86; Si49 6.12 5.06 15.17; Ge52 7.81 3.28 15.12; O73 6.04 5.45 16.80; H74 6.56 4.86 17.35; F85 4.16 6.84 15.58; H86 4.59 7.41 16.28; O87 5.31 8.20 17.25; H88 6.18 7.78 17.28; H89 5.43 9.15 17.03", "the saddle": "Ge41 4.22 4.04 14.02; Si42 6.99 6.87 13.78; Si49 5.76 5.48 15.22; Ge52 7.63 3.48 15.24; O73 6.22 5.90 16.86; H74 7.07 5.54 17.13; F85 4.42 6.52 15.50; H86 4.49 7.92 16.75; O87 5.29 8.14 17.28; H88 5.89 7.25 17.13; H89 5.60 9.04 16.96", "the path's end": "Ge41 4.22 4.07 13.93; Si42 6.97 6.86 13.93; Si49 6.03 5.05 15.15; Ge52 7.76 3.31 15.22; O73 7.95 5.70 17.44; H74 8.89 5.89 17.58; F85 5.40 5.41 16.60; H86 5.11 7.61 17.11; O87 5.94 8.08 17.00; H88 7.49 6.54 17.54; H89 5.71 9.03 16.96"}, "notes_on_the_results": {"doubts": ["F85–H86 parted between the path's start and intermediate 1, where no saddle was located, so the saddles given are those of other parts of the step."]}, "run_times": ["search for the step's paths with the learned potential PET-MAD and D3(BJ) (89 atoms): 3,122 s on 16 vCPUs (AMD EPYC).", "starts for a second search with the learned potential PET-MAD and D3(BJ) (89 atoms): 294 s on 8 vCPUs (AMD EPYC).", "searches for saddles and their ends with a learned potential, and not DFT (89 atoms): 111 s on one shared H100.", "single points on a second search's paths with the learned potential PET-MAD and D3(BJ) (89 atoms): 164 s on 4 vCPUs (AMD EPYC).", "search for the lowest product with the learned potential PET-MAD and D3(BJ), 2 runs (86 to 89 atoms): 94 to 135 s each on 16 vCPUs (AMD EPYC).", "first guesses at the step's saddles with the learned potential PET-MAD and D3(BJ) (86 atoms): 245 s on 16 vCPUs (AMD EPYC).", "relaxations with a learned potential, and not DFT (83 atoms): 16 s on one shared H100.", "checks of the proposed structures with the learned potential PET-MAD and D3(BJ) (86 atoms): 17 s on 8 vCPUs (Intel Xeon).", "search for adsorbed complexes with the learned potential PET-MAD and D3(BJ), 2 runs (89 atoms): 589 to 644 s each on 16 vCPUs (AMD EPYC).", "single points of a molecule or a capped cluster in HSE06-D3(BJ), ωB97M-V, r²SCAN+rVV10, in a triple-zeta basis, in PySCF, 9 runs (2 to 20 atoms): 7 to 135 s each on 8 vCPUs (AMD EPYC).", "CCSD(T) of a molecule or a capped cluster in a triple-zeta basis, with MP2 in a quadruple-zeta one, in PySCF, 5 runs (14 to 20 atoms): 238 to 1,242 s each on 16 vCPUs (AMD EPYC, Intel Xeon).", "CCSD(T) of a molecule or a capped cluster in a triple-zeta basis, with MP2 in a quadruple-zeta one, in PySCF, 4 runs (2 to 3 atoms): 6 to 10 s each on 8 vCPUs (AMD EPYC)."]}